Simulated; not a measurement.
{"formula": "V2RhPt", "space_group": "P4/mmm", "property": "Bader charges", "method": {"name": "r²SCAN, with Bader's analysis of the density", "program": "our DFT code", "known_error": "In our tests on over 100 crystals, our DFT code's and VASP's mean charges of an element differed by 0.01 e in the median, and by about 0.3 e at most, in perchlorates, where our DFT code's match a calculation with all the electrons."}, "notes": ["A Bader charge is not an oxidation state: in a salt it's usually smaller, and in an alloy it also counts how the atoms share the space.", "Our own script averages the atoms' charges, and gives any maximum of the density on a bond between two like atoms of a non-metal or metalloid to those atoms.", "Electrons between the atoms, as in an electride, count as an atom's unless the density has a maximum there.", "The values leave out spin–orbit coupling.", "The remaining notes are on the crystal's structure and ground state.", "r²SCAN can give a metal moments that are too large, or that the real one lacks, and can choose the wrong order."], "values": {"mean_charges_e": {"V": 1.09, "Rh": -0.81, "Pt": -1.37}, "mean_basin_volumes_Å3": {"V": 9.8, "Rh": 16.5, "Pt": 19.1}}, "structure": {"cell": {"a": 3.837, "c": 3.756}, "sites": [["V", "2e", 0, 0.5, 0.5], ["Rh", "1a", 0, 0, 0], ["Pt", "1c", 0.5, 0.5, 0]], "relaxed_in": "r²SCAN", "starting_structure": "a calculated one from the Alexandria database"}, "ground_state": {"method": "r²SCAN", "program": "our DFT code", "energy_above_hull_meV_per_atom": 16, "magnetic_order": "antiferromagnetic"}, "run_times": {"this_property": ["Our DFT code, r²SCAN single point with Bader charges (4 atoms, 3,744 k-points, spin-polarised): 59 s on 16 vCPUs (AMD EPYC)."]}}